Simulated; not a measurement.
{"material": "amorphous SiZrO₄ on Si", "family": "amorphous insulators on silicon, germanium and other cubic channels", "design": {"channel": "Si", "host": "Si", "guest": "Zr", "share": 0.5, "nitrogen": 0}, "what": "one periodic stack of amorphous SiZrO₄ and Si(001), with two interfaces", "formula": "Zr20O96Si108", "method": "A stack is periodic, with two abrupt interfaces on Si(001), and has no native oxide, interlayer, hydrogen or fixed charge. The insulator has just enough extra anions to take the electrons of the faces' cut bonds. The insulator was melted and quenched between the faces by the learned potential PET-MAD, with every mass set to 25 u, under restraints that keep the channel whole, its back bonds free of anions, the anions apart and the film unpolarised. Then r²SCAN relaxed it for up to about eight steps at one k-point, with the channel's inner planes held, and lined up the two sides by the potentials at their atoms. The insulator's edges are medians over 6 cells of the glass alone, which PET-MAD quenched and r²SCAN relaxed. They are from PBE0 with 1/ε∞ of exact exchange, in one snapshot of PET-MAD's zero-point and 300 K vibrations. The channel's edges are HSE06's at r²SCAN's lattice, with the valence edge raised as spin–orbit coupling raises r²SCAN's. The code is our DFT code, but for the channel's lattice and spin–orbit shift and the glass's ε∞, which are VASP's.", "check_against_measurements": {"summary": "This method failed its check, against internal photoemission from one group on 12 channels and photoemission from seven groups on silicon. Between channels, a change in the insulator's conduction edge over the channel's valence edge was 0.68 eV off (root mean square), where 0.5 was allowed and predicting no change gives 0.70. A change of insulator was 0.69 eV off for electrons, against 0.64, and 0.87 for holes, against 0.92. Without silica, both were about twice as far off as predicting no change. Against internal photoemission, the conduction edges of insulators other than silica lay 0.5 eV too low on silicon, on average, and 0.5 eV too high on germanium. Barriers for holes were 0.7 eV too high on average, and Al₂O₃'s and HfO₂'s on silicon 0.9 to 2.3 eV too high. Nine of the alloy channels weren't compared, SiGe among them. The channel's gap, which the barrier for electrons subtracts, is unchecked, as are the density, the permittivity and the bonds.", "properties": {}}, "caveats": ["The potential feels no long-range field, and it sets where the ions near the interface end up, and so the interface's dipole. Melting eight pairs again in r²SCAN moved their mean barriers by up to 0.7 eV, and the standard errors leave that out.", "A stack has a gap if r²SCAN gives it over 0.3 eV at its one k-point. The others are averaged in, and the mean is unsound if they are the majority.", "By our own rule, a cell is partly crystallised if its cations' strongest Bragg peak is over half a perfect crystal's. Glassy ones have 0.15 to 0.4 of it, and some lie between.", "The hybrid's gaps of these glasses can miss those of real films by about 2 eV either way. Silica's is 9.9 eV against a measured 8.9 (Afanas'ev and Stesmans, 2000)."], "against_photoemission": "This very pair wasn't compared. In the check's Si₀.₆Hf₀.₄O₂ on Si, the insulator's conduction edge over the channel's valence edge is 0.28 eV above one group's measured value, and the barrier for holes is 1.22 eV above one group's measured value. In the check's SiO₂ on Si, the insulator's conduction edge over the channel's valence edge is 0.11 eV below the median of 3 series of measurements (whose values span 0.2 eV), and the barrier for holes is 1.13 eV above the median of 5 series of measurements (whose values span 0.5 eV). In the check's ZrO₂ on Si, the insulator's conduction edge over the channel's valence edge is 0.57 eV below the median of 3 series of measurements (whose values span 1.0 eV), and the barrier for holes is 0.30 eV above the median of 3 series of measurements (whose values span 0.6 eV). This design may miss by another amount.", "this_stack": {"electron_barrier_ev": 1.612, "hole_barrier_ev": 4.58, "r2scan_gap_at_one_k_point_ev": 1.16}, "mean_of_all_stacks": {"electron_barrier_ev": 1.685, "hole_barrier_ev": 4.507, "percent_with_a_gap": 90.0}, "partly_crystallised": false, "strongest_bragg_peak_of_the_cations": 0.24, "mean_atom_of_the_channel_faces": {"bonds_to_insulator_anions": 2.0, "bonds_to_insulator_cations": 0.0, "bonds_along_the_face": 0.0, "share_with_under_four_bonds": 0.0}, "largest_force_left_ev_angstrom": 0.103, "quench_ps": 13.8, "structure_from_learned_potential": {"lattice_angstrom": [[10.88, 0.0, 0.0], [0.0, 10.88, 0.0], [0.0, 0.0, 31.891]], "sites_fractional": [["Si", 0.9719, 0.9687, 0.4257], ["Si", 0.2854, 0.264, 0.4283], ["Si", 0.0208, 0.5292, 0.4278], ["Si", 0.2255, 0.7333, 0.4258], ["Si", 0.5254, 0.0135, 0.4271], ["Si", 0.7244, 0.2265, 0.4238], ["Si", 0.4889, 0.4713, 0.4278], ["Si", 0.7681, 0.7626, 0.4293], ["Si", 0.1296, 0.3739, 0.3893], ["Si", 0.3818, 0.1217, 0.3839], ["Si", 0.1177, 0.8688, 0.3823], ["Si", 0.3763, 0.6215, 0.3875], ["Si", 0.623, 0.3704, 0.3817], ["Si", 0.8746, 0.1213, 0.3843], ["Si", 0.627, 0.8683, 0.3852], ["Si", 0.8792, 0.629, 0.384], ["Si", 0.0033, 0.2513, 0.3438], ["Si", 0.2484, 0.9998, 0.3426], ["Si", 0.997, 0.749, 0.3389], ["Si", 0.2498, 0.4983, 0.3431], ["Si", 0.4988, 0.2473, 0.3395], ["Si", 0.7492, 0.9969, 0.3414], ["Si", 0.4984, 0.7465, 0.3429], ["Si", 0.7509, 0.5014, 0.3422], ["Si", 0.125, 0.125, 0.2985], ["Si", 0.375, 0.375, 0.2985], ["Si", 0.125, 0.625, 0.2985], ["Si", 0.375, 0.875, 0.2985], ["Si", 0.625, 0.125, 0.2985], ["Si", 0.875, 0.375, 0.2985], ["Si", 0.625, 0.625, 0.2985], ["Si", 0.875, 0.875, 0.2985], ["Si", 0.0, 0.0, 0.2559], ["Si", 0.25, 0.25, 0.2559], ["Si", 0.0, 0.5, 0.2559], ["Si", 0.25, 0.75, 0.2559], ["Si", 0.5, 0.0, 0.2559], ["Si", 0.75, 0.25, 0.2559], ["Si", 0.5, 0.5, 0.2559], ["Si", 0.75, 0.75, 0.2559], ["Si", 0.125, 0.375, 0.2132], ["Si", 0.375, 0.125, 0.2132], ["Si", 0.125, 0.875, 0.2132], ["Si", 0.375, 0.625, 0.2132], ["Si", 0.625, 0.375, 0.2132], ["Si", 0.875, 0.125, 0.2132], ["Si", 0.625, 0.875, 0.2132], ["Si", 0.875, 0.625, 0.2132], ["Si", 0.0, 0.25, 0.1706], ["Si", 0.25, 0.0, 0.1706], ["Si", 0.0, 0.75, 0.1706], ["Si", 0.25, 0.5, 0.1706], ["Si", 0.5, 0.25, 0.1706], ["Si", 0.75, 0.0, 0.1706], ["Si", 0.5, 0.75, 0.1706], ["Si", 0.75, 0.5, 0.1706], ["Si", 0.125, 0.125, 0.1279], ["Si", 0.375, 0.375, 0.1279], ["Si", 0.125, 0.625, 0.1279], ["Si", 0.375, 0.875, 0.1279], ["Si", 0.625, 0.125, 0.1279], ["Si", 0.875, 0.375, 0.1279], ["Si", 0.625, 0.625, 0.1279], ["Si", 0.875, 0.875, 0.1279], ["Si", 0.9943, 0.0105, 0.0854], ["Si", 0.2493, 0.248, 0.0825], ["Si", 0.0045, 0.4967, 0.0834], ["Si", 0.2438, 0.7525, 0.0878], ["Si", 0.4991, 0.0053, 0.0862], ["Si", 0.7446, 0.2548, 0.084], ["Si", 0.5021, 0.4984, 0.0842], ["Si", 0.7543, 0.743, 0.0864], ["Si", 0.1185, 0.3657, 0.0371], ["Si", 0.3862, 0.1306, 0.0394], ["Si", 0.1259, 0.8847, 0.0469], ["Si", 0.3631, 0.623, 0.0473], ["Si", 0.6285, 0.3793, 0.0372], ["Si", 0.8646, 0.1309, 0.0405], ["Si", 0.6212, 0.8684, 0.0492], ["Si", 0.8826, 0.6259, 0.0411], ["Si", 0.965, 0.264, 0.9919], ["Si", 0.2813, 0.9723, 0.0054], ["Si", 0.9788, 0.7905, 0.0049], ["Si", 0.2684, 0.4838, 0.0017], ["Si", 0.4833, 0.28, 0.9911], ["Si", 0.7516, 0.9761, 0.0058], ["Si", 0.476, 0.7624, 0.0095], ["Si", 0.7769, 0.4891, 0.9963], ["Si", 0.0435, 0.8334, 0.914], ["Zr", 0.3626, 0.8933, 0.5117], ["O", 0.706, 0.7924, 0.9242], ["O", 0.6093, 0.8311, 0.6469], ["O", 0.204, 0.9632, 0.6172], ["O", 0.5341, 0.936, 0.8955], ["Zr", 0.0776, 0.2125, 0.6872], ["Si", 0.401, 0.52, 0.6869], ["O", 0.2642, 0.5368, 0.7744], ["Si", 0.2195, 0.4345, 0.9162], ["Si", 0.67, 0.9358, 0.9173], ["O", 0.0899, 0.4573, 0.8917], ["Zr", 0.4392, 0.211, 0.6842], ["Si", 0.6546, 0.5908, 0.5009], ["O", 0.4608, 0.6847, 0.6094], ["O", 0.1429, 0.0573, 0.7675], ["O", 0.9479, 0.6362, 0.5977], ["O", 0.7672, 0.2882, 0.467], ["O", 0.2515, 0.2217, 0.6802], ["Zr", 0.4659, 0.2831, 0.8796], ["O", 0.8627, 0.4701, 0.7102], ["O", 0.7061, 0.1166, 0.6308], ["Zr", 0.2697, 0.9357, 0.761], ["Zr", 0.6086, 0.9775, 0.6076], ["Si", 0.4399, 0.6422, 0.5615], ["O", 0.2796, 0.6019, 0.6965], ["O", 0.9022, 0.1012, 0.8138], ["O", 0.7231, 0.6974, 0.4732], ["Si", 0.6366, 0.6635, 0.9349], ["O", 0.6307, 0.1164, 0.4381], ["Zr", 0.4693, 0.5563, 0.8463], ["Zr", 0.4125, 0.9907, 0.8549], ["O", 0.5119, 0.1454, 0.8309], ["O", 0.4059, 0.4109, 0.7246], ["O", 0.7514, 0.507, 0.5291], ["O", 0.8556, 0.8804, 0.4483], ["O", 0.9343, 0.7711, 0.888], ["O", 0.3478, 0.435, 0.8877], ["O", 0.1914, 0.4282, 0.5934], ["Si", 0.3317, 0.4034, 0.7714], ["O", 0.8811, 0.3037, 0.8801], ["Zr", 0.8546, 0.9793, 0.5183], ["O", 0.0913, 0.1688, 0.8599], ["O", 0.3392, 0.6846, 0.8459], ["O", 0.2582, 0.902, 0.8306], ["O", 0.9098, 0.1481, 0.5255], ["Si", 0.079, 0.3299, 0.5899], ["Si", 0.8238, 0.9983, 0.7858], ["O", 0.3805, 0.8663, 0.9924], ["O", 0.3351, 0.1286, 0.8838], ["O", 0.4522, 0.0794, 0.6408], ["O", 0.2206, 0.2982, 0.9355], ["Si", 0.5418, 0.0879, 0.7833], ["O", 0.5348, 0.6892, 0.9705], ["O", 0.2352, 0.2914, 0.7735], ["O", 0.8708, 0.8815, 0.6321], ["Si", 0.3388, 0.4074, 0.5967], ["O", 0.9633, 0.3929, 0.5651], ["O", 0.0576, 0.0296, 0.6801], ["O", 0.7156, 0.9558, 0.5557], ["O", 0.3826, 0.4371, 0.6452], ["O", 0.7595, 0.3365, 0.7701], ["O", 0.2834, 0.9485, 0.6982], ["O", 0.7684, 0.3547, 0.6173], ["O", 0.5196, 0.6105, 0.6832], ["Zr", 0.7344, 0.4544, 0.818], ["O", 0.179, 0.7943, 0.8963], ["O", 0.8707, 0.5315, 0.8589], ["O", 0.674, 0.0059, 0.9628], ["O", 0.7619, 0.0164, 0.8886], ["Si", 0.9121, 0.5927, 0.7339], ["O", 0.871, 0.3791, 0.9812], ["O", 0.2732, 0.8171, 0.4637], ["O", 0.4043, 0.4975, 0.5632], ["Si", 0.8465, 0.3322, 0.7294], ["O", 0.5654, 0.6148, 0.8946], ["O", 0.3759, 0.2664, 0.5891], ["O", 0.096, 0.712, 0.8242], ["O", 0.4882, 0.9564, 0.4719], ["O", 0.7306, 0.5617, 0.9543], ["Si", 0.2016, 0.6255, 0.7393], ["O", 0.6803, 0.0409, 0.7855], ["Zr", 0.1114, 0.1416, 0.5073], ["Zr", 0.9161, 0.8835, 0.6913], ["Si", 0.9701, 0.4161, 0.8643], ["Si", 0.216, 0.765, 0.8482], ["O", 0.4579, 0.9777, 0.567], ["Si", 0.5752, 0.6863, 0.6421], ["Zr", 0.0809, 0.2154, 0.7972], ["O", 0.0583, 0.3013, 0.4851], ["O", 0.1268, 0.6292, 0.4419], ["Zr", 0.9176, 0.7117, 0.8305], ["O", 0.2137, 0.7665, 0.7538], ["O", 0.588, 0.2996, 0.6684], ["O", 0.8452, 0.864, 0.8066], ["O", 0.3843, 0.3917, 0.9938], ["O", 0.9349, 0.5007, 0.4677], ["O", 0.2525, 0.1774, 0.4674], ["O", 0.5069, 0.2564, 0.9406], ["Zr", 0.8109, 0.5128, 0.5914], ["O", 0.6894, 0.6107, 0.6225], ["O", 0.9853, 0.2745, 0.7405], ["Zr", 0.3216, 0.0894, 0.589], ["O", 0.0607, 0.5857, 0.7331], ["O", 0.3859, 0.3702, 0.4428], ["O", 0.8127, 0.2428, 0.6904], ["O", 0.8661, 0.8848, 0.9941], ["O", 0.6071, 0.3836, 0.8608], ["O", 0.0878, 0.8118, 0.6649], ["Zr", 0.1664, 0.1326, 0.9193], ["Zr", 0.8985, 0.3536, 0.5036], ["O", 0.6124, 0.5789, 0.8079], ["O", 0.0115, 0.3787, 0.8176], ["O", 0.421, 0.3949, 0.8114], ["O", 0.5666, 0.6597, 0.5345], ["O", 0.8721, 0.7199, 0.7118], ["O", 0.4464, 0.9688, 0.7888], ["O", 0.9974, 0.1904, 0.9482], ["O", 0.0273, 0.9831, 0.9081], ["O", 0.5687, 0.513, 0.4691], ["O", 0.2282, 0.0207, 0.9615], ["O", 0.8632, 0.9943, 0.7371], ["O", 0.1368, 0.2037, 0.5699], ["O", 0.0303, 0.2989, 0.6371], ["O", 0.0458, 0.7721, 0.9602], ["Si", 0.1736, 0.9371, 0.6653], ["O", 0.8587, 0.5895, 0.7816], ["Zr", 0.0045, 0.8019, 0.6014], ["O", 0.0261, 0.0116, 0.4706], ["Zr", 0.9086, 0.1204, 0.8795], ["O", 0.2473, 0.0202, 0.5329], ["O", 0.9808, 0.8855, 0.5476], ["Si", 0.7182, 0.2537, 0.6497], ["O", 0.2276, 0.5322, 0.9546], ["O", 0.4949, 0.1552, 0.7419], ["O", 0.3401, 0.7334, 0.5421]]}, "structure_after_r2scan": {"lattice_angstrom": [[10.88, 0.0, 0.0], [0.0, 10.88, 0.0], [0.0, 0.0, 31.891]], "sites_fractional": [["Si", 0.9711, 0.973, 0.4245], ["Si", 0.2838, 0.2659, 0.4269], ["Si", 0.0224, 0.5328, 0.4268], ["Si", 0.2251, 0.7369, 0.4257], ["Si", 0.5286, 0.018, 0.426], ["Si", 0.7279, 0.2278, 0.4228], ["Si", 0.4875, 0.4712, 0.4276], ["Si", 0.7693, 0.7656, 0.4281], ["Si", 0.1288, 0.3758, 0.389], ["Si", 0.3827, 0.1241, 0.3837], ["Si", 0.1186, 0.8718, 0.3825], ["Si", 0.377, 0.624, 0.3883], ["Si", 0.6234, 0.3719, 0.382], ["Si", 0.8745, 0.1226, 0.3828], ["Si", 0.6266, 0.87, 0.3849], ["Si", 0.8799, 0.6308, 0.3835], ["Si", 0.0042, 0.2527, 0.343], ["Si", 0.2499, 0.0011, 0.3422], ["Si", 0.9983, 0.751, 0.3387], ["Si", 0.2508, 0.4998, 0.3432], ["Si", 0.5001, 0.2485, 0.3392], ["Si", 0.7491, 0.9969, 0.3407], ["Si", 0.4984, 0.7468, 0.3426], ["Si", 0.7512, 0.502, 0.342], ["Si", 0.125, 0.125, 0.2985], ["Si", 0.375, 0.375, 0.2985], ["Si", 0.125, 0.625, 0.2985], ["Si", 0.375, 0.875, 0.2985], ["Si", 0.625, 0.125, 0.2985], ["Si", 0.875, 0.375, 0.2985], ["Si", 0.625, 0.625, 0.2985], ["Si", 0.875, 0.875, 0.2985], ["Si", 0.0, 0.0, 0.2559], ["Si", 0.25, 0.25, 0.2559], ["Si", 0.0, 0.5, 0.2559], ["Si", 0.25, 0.75, 0.2559], ["Si", 0.5, 0.0, 0.2559], ["Si", 0.75, 0.25, 0.2559], ["Si", 0.5, 0.5, 0.2559], ["Si", 0.75, 0.75, 0.2559], ["Si", 0.125, 0.375, 0.2132], ["Si", 0.375, 0.125, 0.2132], ["Si", 0.125, 0.875, 0.2132], ["Si", 0.375, 0.625, 0.2132], ["Si", 0.625, 0.375, 0.2132], ["Si", 0.875, 0.125, 0.2132], ["Si", 0.625, 0.875, 0.2132], ["Si", 0.875, 0.625, 0.2132], ["Si", 0.0, 0.25, 0.1706], ["Si", 0.25, 0.0, 0.1706], ["Si", 0.0, 0.75, 0.1706], ["Si", 0.25, 0.5, 0.1706], ["Si", 0.5, 0.25, 0.1706], ["Si", 0.75, 0.0, 0.1706], ["Si", 0.5, 0.75, 0.1706], ["Si", 0.75, 0.5, 0.1706], ["Si", 0.125, 0.125, 0.1279], ["Si", 0.375, 0.375, 0.1279], ["Si", 0.125, 0.625, 0.1279], ["Si", 0.375, 0.875, 0.1279], ["Si", 0.625, 0.125, 0.1279], ["Si", 0.875, 0.375, 0.1279], ["Si", 0.625, 0.625, 0.1279], ["Si", 0.875, 0.875, 0.1279], ["Si", 0.9946, 0.01, 0.0853], ["Si", 0.2488, 0.2485, 0.0826], ["Si", 0.0037, 0.4968, 0.0832], ["Si", 0.2444, 0.7521, 0.0878], ["Si", 0.5, 0.0042, 0.0861], ["Si", 0.7458, 0.2544, 0.084], ["Si", 0.5019, 0.4989, 0.0845], ["Si", 0.754, 0.7433, 0.0861], ["Si", 0.118, 0.3659, 0.0366], ["Si", 0.3854, 0.1306, 0.0398], ["Si", 0.1256, 0.8839, 0.0469], ["Si", 0.3649, 0.6241, 0.0468], ["Si", 0.6295, 0.3809, 0.0378], ["Si", 0.8651, 0.1306, 0.0398], ["Si", 0.6211, 0.8674, 0.048], ["Si", 0.8825, 0.6265, 0.0404], ["Si", 0.9626, 0.2657, 0.9911], ["Si", 0.2803, 0.9732, 0.006], ["Si", 0.9797, 0.7908, 0.0045], ["Si", 0.2695, 0.4838, 0.0023], ["Si", 0.4838, 0.2803, 0.9937], ["Si", 0.7532, 0.975, 0.0054], ["Si", 0.4748, 0.7636, 0.008], ["Si", 0.7759, 0.4899, 0.9963], ["Si", 0.0451, 0.8349, 0.9136], ["Zr", 0.3604, 0.9045, 0.5102], ["O", 0.7067, 0.7914, 0.9227], ["O", 0.6077, 0.8406, 0.6462], ["O", 0.1986, 0.9643, 0.6164], ["O", 0.5373, 0.9382, 0.8947], ["Zr", 0.089, 0.2214, 0.6893], ["Si", 0.3982, 0.5281, 0.6844], ["O", 0.2573, 0.5429, 0.7709], ["Si", 0.2198, 0.4353, 0.917], ["Si", 0.673, 0.9356, 0.9168], ["O", 0.0921, 0.4599, 0.8915], ["Zr", 0.4411, 0.2126, 0.6844], ["Si", 0.6544, 0.594, 0.4997], ["O", 0.4611, 0.6927, 0.6079], ["O", 0.1514, 0.0629, 0.7681], ["O", 0.9473, 0.6526, 0.5963], ["O", 0.7795, 0.2902, 0.4649], ["O", 0.2583, 0.2222, 0.6726], ["Zr", 0.4652, 0.2798, 0.8836], ["O", 0.8592, 0.4723, 0.7102], ["O", 0.7037, 0.1291, 0.6274], ["Zr", 0.275, 0.9389, 0.7601], ["Zr", 0.6073, 0.9865, 0.6057], ["Si", 0.4397, 0.6505, 0.56], ["O", 0.275, 0.6084, 0.6935], ["O", 0.9053, 0.1049, 0.8137], ["O", 0.7219, 0.7, 0.4718], ["Si", 0.6342, 0.6638, 0.9336], ["O", 0.6349, 0.1186, 0.4392], ["Zr", 0.4664, 0.5505, 0.8454], ["Zr", 0.4144, 0.9897, 0.8547], ["O", 0.5108, 0.1455, 0.8314], ["O", 0.4013, 0.4181, 0.7217], ["O", 0.7532, 0.5135, 0.5287], ["O", 0.8568, 0.8833, 0.4472], ["O", 0.9363, 0.7731, 0.8871], ["O", 0.3485, 0.4327, 0.8885], ["O", 0.1884, 0.4331, 0.5943], ["Si", 0.3226, 0.4088, 0.7675], ["O", 0.8796, 0.3083, 0.8767], ["Zr", 0.8519, 0.992, 0.5161], ["O", 0.0917, 0.172, 0.8594], ["O", 0.3368, 0.6801, 0.8445], ["O", 0.2625, 0.8996, 0.8289], ["O", 0.9094, 0.1585, 0.5256], ["Si", 0.0759, 0.3348, 0.5922], ["Si", 0.8262, 0.0029, 0.7858], ["O", 0.3792, 0.8684, 0.9914], ["O", 0.3357, 0.127, 0.8843], ["O", 0.4538, 0.0854, 0.6401], ["O", 0.2192, 0.2981, 0.9357], ["Si", 0.5437, 0.0907, 0.7839], ["O", 0.528, 0.6942, 0.9671], ["O", 0.224, 0.2975, 0.7641], ["O", 0.8734, 0.8945, 0.6317], ["Si", 0.3364, 0.4146, 0.5948], ["O", 0.9607, 0.3998, 0.5677], ["O", 0.0602, 0.0402, 0.6804], ["O", 0.7133, 0.965, 0.5541], ["O", 0.3838, 0.4484, 0.6422], ["O", 0.7581, 0.3387, 0.7708], ["O", 0.2847, 0.9559, 0.6973], ["O", 0.7668, 0.3685, 0.6182], ["O", 0.5165, 0.62, 0.6822], ["Zr", 0.7329, 0.4531, 0.8191], ["O", 0.1798, 0.7966, 0.8948], ["O", 0.8734, 0.5341, 0.8578], ["O", 0.6761, 0.0055, 0.962], ["O", 0.7652, 0.0163, 0.8877], ["Si", 0.9068, 0.5974, 0.7328], ["O", 0.87, 0.3812, 0.9794], ["O", 0.2685, 0.8247, 0.4636], ["O", 0.3967, 0.5078, 0.561], ["Si", 0.8426, 0.3339, 0.7292], ["O", 0.5686, 0.6136, 0.8921], ["O", 0.3749, 0.2744, 0.5857], ["O", 0.0956, 0.715, 0.8224], ["O", 0.4886, 0.9599, 0.4708], ["O", 0.7255, 0.5619, 0.9543], ["Si", 0.1963, 0.633, 0.7363], ["O", 0.683, 0.046, 0.7853], ["Zr", 0.1101, 0.1496, 0.5077], ["Zr", 0.9153, 0.8876, 0.6909], ["Si", 0.9736, 0.4201, 0.8634], ["Si", 0.2164, 0.7645, 0.8469], ["O", 0.4554, 0.9884, 0.5665], ["Si", 0.5739, 0.6959, 0.6412], ["Zr", 0.0772, 0.2172, 0.7971], ["O", 0.0687, 0.318, 0.4924], ["O", 0.1279, 0.6317, 0.4421], ["Zr", 0.9173, 0.7143, 0.8298], ["O", 0.2093, 0.7736, 0.7511], ["O", 0.5823, 0.307, 0.6666], ["O", 0.8453, 0.8679, 0.8061], ["O", 0.3849, 0.3927, 0.9918], ["O", 0.9355, 0.5032, 0.4665], ["O", 0.2449, 0.1773, 0.4652], ["O", 0.5111, 0.2529, 0.9429], ["Zr", 0.8125, 0.5248, 0.5911], ["O", 0.6894, 0.6214, 0.622], ["O", 0.9789, 0.2732, 0.7407], ["Zr", 0.3177, 0.0989, 0.5898], ["O", 0.0555, 0.5932, 0.7301], ["O", 0.3838, 0.3712, 0.443], ["O", 0.8016, 0.2472, 0.6907], ["O", 0.867, 0.8843, 0.9921], ["O", 0.5994, 0.3811, 0.8594], ["O", 0.0852, 0.8196, 0.6663], ["Zr", 0.167, 0.1326, 0.9194], ["Zr", 0.9002, 0.3622, 0.5043], ["O", 0.6094, 0.573, 0.8067], ["O", 0.0211, 0.3848, 0.8171], ["O", 0.4078, 0.3977, 0.8083], ["O", 0.5679, 0.6629, 0.5338], ["O", 0.865, 0.7233, 0.7099], ["O", 0.4511, 0.9691, 0.7884], ["O", 0.9926, 0.1936, 0.9461], ["O", 0.0292, 0.9846, 0.907], ["O", 0.5678, 0.5129, 0.4692], ["O", 0.2243, 0.0221, 0.9621], ["O", 0.8689, 0.9999, 0.7375], ["O", 0.1313, 0.2072, 0.5728], ["O", 0.0303, 0.3066, 0.6405], ["O", 0.0486, 0.7747, 0.9596], ["Si", 0.1719, 0.9445, 0.6653], ["O", 0.857, 0.5938, 0.7808], ["Zr", 0.0081, 0.8173, 0.6], ["O", 0.0187, 0.0257, 0.4694], ["Zr", 0.9095, 0.1243, 0.8809], ["O", 0.2461, 0.0322, 0.5337], ["O", 0.9774, 0.9005, 0.5468], ["Si", 0.7147, 0.2634, 0.6486], ["O", 0.2273, 0.5334, 0.9551], ["O", 0.4954, 0.1584, 0.7427], ["O", 0.343, 0.7448, 0.5407]]}, "definitions": "The barrier for holes is the channel's valence edge less the insulator's, and that for electrons is the insulator's conduction edge less the channel's. By our own rule, the glass's valence edge passes over one filled level for every 20 anions, which in oxides usually puts it 0.2 to 0.7 eV under the highest, and with nitrogen can put it further. Its conduction edge passes over up to as many empty levels that are spread over fewer than ten atoms.", "run_times": ["r²SCAN and HSE06 on the channel's crystal in our DFT code (8 atoms): 26 s on 16 vCPUs (Intel Xeon).", "melt, quench and vibrations of the glass with PET-MAD, 6 runs (108 atoms): 3,154 to 3,234 s each on 4 vCPUs (AMD EPYC).", "r²SCAN relaxation of the glass in our DFT code, 6 runs (108 atoms): 109 to 678 s each on 16 vCPUs (AMD EPYC, Intel Xeon).", "levels of the glass in our DFT code, once with HSE06 and twice with dielectric-dependent PBE0, 6 runs (108 atoms): 219 to 726 s each on 16 vCPUs (AMD EPYC, Intel Xeon).", "melt and quench of the insulator on the channel with PET-MAD, 10 runs (224 atoms): 966 to 2,004 s each on 16 vCPUs (AMD EPYC, Intel Xeon).", "r²SCAN relaxation of the stack in our DFT code, 10 runs (224 atoms): 88 to 419 s each on 16 vCPUs (AMD EPYC, Intel Xeon)."]}